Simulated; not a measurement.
{"formula": "HfTi5Zn4", "space_group": "P4/mmm", "property": "Bader charges", "method": {"name": "r²SCAN, with Bader's analysis of the density", "program": "our DFT code", "known_error": "In our tests on over 100 crystals, our DFT code's and VASP's mean charges of an element differed by 0.01 e in the median, and by about 0.3 e at most, in perchlorates, where our DFT code's match a calculation with all the electrons."}, "notes": ["Sites are numbered by element in the order of the structure's list, and are given only where an element's atoms differ by 0.05 e or more.", "A Bader charge is not an oxidation state: in a salt it's usually smaller, and in an alloy it also counts how the atoms share the space.", "Our own script averages the atoms' charges, and gives any maximum of the density on a bond between two like atoms of a non-metal or metalloid to those atoms.", "Electrons between the atoms, as in an electride, count as an atom's unless the density has a maximum there.", "The values leave out spin–orbit coupling."], "structure": {"cell": {"a": 3.104, "c": 16.79}, "sites": [["Hf", "1a", 0, 0, 0], ["Ti", "1d", 0.5, 0.5, 0.5], ["Ti", "2h", 0.5, 0.5, 0.1207], ["Ti", "2h", 0.5, 0.5, 0.3122], ["Zn", "2g", 0, 0, 0.2173], ["Zn", "2g", 0, 0, 0.4064]], "relaxed_in": "r²SCAN", "starting_structure": "a calculated one from the Alexandria database"}, "values": {"mean_charges_e": {"Hf": -0.27, "Ti": 0.93, "Zn": -1.1}, "charges_of_unlike_sites_e": {"Ti1": 1.08, "Ti2": 0.72, "Ti3": 1.08}, "mean_basin_volumes_Å3": {"Hf": 22.6, "Ti": 12.9, "Zn": 18.7}}, "ground_state": {"method": "r²SCAN", "program": "our DFT code", "energy_above_hull_meV_per_atom": 47, "magnetic_order": "none"}, "run_times": {"this_property": ["Our DFT code, r²SCAN single point with Bader charges (10 atoms, 512 k-points): 44 s on 4 vCPUs (AMD EPYC)."]}}